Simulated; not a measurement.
{"formula": "LaPdPtIn", "space_group": "R3m", "property": "plasma frequency and Fermi velocity", "method": {"name": "r²SCAN", "program": "The DFT code and BoltzTraP2 26.3.1", "known_error": "In our tests on 28 metals, its plasma frequencies missed the measured ones by 13% in the median and were mostly too high, most of all in the magnets Fe and FeSn, at 1.7 and 2.6 times the measured."}, "notes": ["BoltzTraP2 interpolated the bands from 627 irreducible k-points. The sums over the Fermi surface are at 300 K, without spin–orbit coupling. The plasma frequency is Drude's, unscreened. All electrons are taken to have one mean free path λ, which isn't calculated. Correlations that make electrons heavier are left out."], "structure": {"cell": {"a": 4.643, "c": 14.359}, "sites": [["La", "3a", 0, 0, 0], ["Pd", "3a", 0, 0, 0.2116], ["Pt", "3a", 0, 0, 0.7865], ["In", "3a", 0, 0, 0.4972]], "relaxed_in": "r²SCAN", "starting_structure": "a calculated one from the Alexandria database"}, "values": {"plasma_frequency_eV": 5.0, "rms_fermi_velocity_1e5_m_per_s": 6.39, "resistivity_times_mean_free_path_1e-16_ohm_m2": 13.6, "lowest_plasma_frequency_eV": 3.48, "highest_plasma_frequency_eV": 5.61, "resistivity_times_mean_free_path_along_best_axis_1e-16_ohm_m2": 11.2, "resistivity_times_mean_free_path_along_worst_axis_1e-16_ohm_m2": 23.4}, "ground_state": {"method": "r²SCAN", "program": "dft", "energy_above_hull_meV_per_atom": 32, "magnetic_order": "none"}, "notes_on_the_results": {"notes": ["The plasma frequency is 5.61 eV in the ab plane and 3.48 along c, with a root mean square of 5.00. On their own k-mesh, these sums have 0.52 states per eV and atom at the Fermi level.", "The resistivity times λ is 11.2 × 10⁻¹⁶ Ω m² in the ab plane and 23.4 along c, with a harmonic mean of 13.6."]}, "run_times": {"this_property": ["r²SCAN single point with band energies, 4 runs (4 atoms, 675 k-points): from 24 s (bands at 94 k-points) to 38 s (bands at 320 k-points) on 4 vCPUs (Intel Xeon), summing to 2.3 min.", "r²SCAN single point with band energies (4 atoms, 675 k-points, bands at 627 k-points): 11 s on 16 vCPUs (Intel Xeon).", "BoltzTraP2, band interpolation and Boltzmann transport, 3 runs (4 atoms, 4 bands): from 9 s (94 irreducible k-points) to 11 s (627 irreducible k-points) on 4 vCPUs (Intel Xeon), summing to 30 s.", "Together these used 14 vCPU-minutes."]}}